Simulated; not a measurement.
{"formula": "Nb6MnAl2", "space_group": "P-62m", "property": "plasma frequency and Fermi velocity", "method": {"name": "r²SCAN", "program": "The DFT code and BoltzTraP2 26.3.1", "known_error": "In our tests on 28 metals, its plasma frequencies missed the measured ones by 13% in the median and were mostly too high, most of all in the magnets Fe and FeSn, at 1.7 and 2.6 times the measured."}, "notes": ["BoltzTraP2 interpolated the bands from 315 irreducible k-points. The sums over the Fermi surface are at 300 K, without spin–orbit coupling. The plasma frequency is Drude's, unscreened. All electrons are taken to have one mean free path λ, which isn't calculated. Correlations that make electrons heavier are left out.", "These are the figures of the magnetic order that is given, and can change much with that order.", "The remaining notes are on the crystal's structure and ground state.", "r²SCAN can give a metal moments that are too large, or that the real one lacks, and can choose the wrong order."], "values": {"plasma_frequency_eV": 3.71, "rms_fermi_velocity_1e5_m_per_s": 3.48, "resistivity_times_mean_free_path_1e-16_ohm_m2": 13.2, "lowest_plasma_frequency_eV": 2.23, "highest_plasma_frequency_eV": 5.59, "resistivity_times_mean_free_path_along_best_axis_1e-16_ohm_m2": 6.04, "resistivity_times_mean_free_path_along_worst_axis_1e-16_ohm_m2": 32.4, "spin_polarisation_of_current_percent": 3}, "structure": {"cell": {"a": 7.33, "c": 3.289}, "sites": [["Nb", "3f", 0.409, 0, 0], ["Nb", "3g", 0.7449, 0, 0.5], ["Mn", "1a", 0, 0, 0], ["Al", "2d", "1/3", "2/3", 0.5]], "relaxed_in": "r²SCAN", "starting_structure": "a calculated one from the Alexandria database"}, "ground_state": {"method": "r²SCAN", "program": "dft", "energy_above_hull_meV_per_atom": 120, "magnetic_order": "ferromagnetic"}, "notes_on_the_results": {"notes": ["The plasma frequency is 2.23 eV in the ab plane and 5.59 along c, with a root mean square of 3.71.", "The resistivity times λ is 32.4 × 10⁻¹⁶ Ω m² in the ab plane and 6.04 along c, with a harmonic mean of 13.2.", "The mean plasma frequency is 2.66 eV for the majority spin and 2.58 eV for the minority spin, which add in squares. In these sums the two spins have 0.34 and 0.40 states per eV and atom, with root-mean-square velocities of 3.67 and 3.31 × 10⁵ m/s. With one relaxation time, the current's spin polarisation is 3%, in favour of the majority spin."]}, "run_times": {"this_property": ["r²SCAN single point with band energies, 5 runs (9 atoms, 735 k-points, spin-polarised): from 17 s (bands at 320 k-points) to 30 s (bands at 315 k-points) on 16 vCPUs, summing to 1.9 min.", "BoltzTraP2, band interpolation and Boltzmann transport, 3 runs (9 atoms, 17 bands): from 7 s (64 irreducible k-points) to 8 s (315 irreducible k-points) on 4 vCPUs (Intel Xeon), summing to 22 s.", "Together these used 31 vCPU-minutes."]}}